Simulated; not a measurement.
{"formula": "Hf2ZrPd2Cu2As4", "space_group": "Pm", "property": "electric field gradients and quadrupole couplings", "method": {"name": "r²SCAN", "program": "dft", "known_error": "In our tests on 74 crystals, 83 quadrupole couplings of various elements lay typically 10% from the measured ones, and within 25% four times in five, though small ones can be far off."}, "notes": ["The gradients are for atoms at rest. Vzz is the tensor's principal value of largest size. A coupling is the size of eQVzz/h, for the isotope's tabulated quadrupole moment Q (Stone, IAEA, INDC(NDS)-0833, 2021). A site's number counts its element's sites in the structure's order.", "Spin–orbit coupling is left out, which can move the gradients at and beside Hf. In our tests it moved some heavy elements' by next to nothing, and Bi's in Bi₂Se₃ by over half."], "caution": "Some of these results are doubtful; see the notes after them.", "structure": {"cell": {"a": 6.523, "b": 3.872, "c": 7.633, "beta": 91.04}, "sites": [["Hf", "1a", 0, 0, 0], ["Hf", "1b", 0.4218, 0.5, 0.5116], ["Zr", "1a", 0.5009, 0, 0.8653], ["Pd", "1a", 0.111, 0, 0.6127], ["Pd", "1b", 0.8105, 0.5, 0.7448], ["Cu", "1a", 0.5934, 0, 0.251], ["Cu", "1b", 0.3463, 0.5, 0.1396], ["As", "1a", 0.2083, 0, 0.2989], ["As", "1a", 0.7153, 0, 0.547], ["As", "1b", 0.2077, 0.5, 0.8291], ["As", "1b", 0.7186, 0.5, 0.0793]], "relaxed_in": "r²SCAN", "starting_structure": "a calculated one from the Open Quantum Materials Database"}, "values": {"sites": {"Hf1": {"Vzz_1e21_V_per_m2": -6.56, "asymmetry": 0.84, "isotope": "177Hf", "quadrupole_coupling_size_MHz": 535, "highest_NQR_line_MHz": 106}, "Hf2": {"Vzz_1e21_V_per_m2": 10.5, "asymmetry": 0.01, "isotope": "177Hf", "quadrupole_coupling_size_MHz": 858, "highest_NQR_line_MHz": 184}, "Zr": {"Vzz_1e21_V_per_m2": -1.88, "asymmetry": 0.3, "isotope": "91Zr", "quadrupole_coupling_size_MHz": 8.02, "highest_NQR_line_MHz": 2.37}, "Pd1": {"Vzz_1e21_V_per_m2": null}, "Pd2": {"Vzz_1e21_V_per_m2": null}, "Cu1": {"Vzz_1e21_V_per_m2": -1.57, "asymmetry": 0.54, "Vzz_axis": "at 13° to its shortest bond (to As)", "isotope": "63Cu", "quadrupole_coupling_size_MHz": 8.35, "highest_NQR_line_MHz": 4.38}, "Cu2": {"Vzz_1e21_V_per_m2": 2.35, "asymmetry": 0.6, "Vzz_axis": "at 87° to its shortest bond (to As)", "isotope": "63Cu", "quadrupole_coupling_size_MHz": 12.5, "highest_NQR_line_MHz": 6.62}, "As1": {"Vzz_1e21_V_per_m2": 13.5, "asymmetry": 0.91, "isotope": "75As", "quadrupole_coupling_size_MHz": 102, "highest_NQR_line_MHz": 57.5}, "As2": {"Vzz_1e21_V_per_m2": 3.24, "asymmetry": 0.94, "isotope": "75As", "quadrupole_coupling_size_MHz": 24.4, "highest_NQR_line_MHz": 13.9}, "As3": {"Vzz_1e21_V_per_m2": 11.4, "asymmetry": 0.03, "isotope": "75As", "quadrupole_coupling_size_MHz": 85.9, "highest_NQR_line_MHz": 43.0}, "As4": {"Vzz_1e21_V_per_m2": 12.0, "asymmetry": 0.22, "isotope": "75As", "quadrupole_coupling_size_MHz": 89.9, "highest_NQR_line_MHz": 45.3}}}, "ground_state": {"method": "r²SCAN", "program": "dft", "energy_above_hull_meV_per_atom": 73, "magnetic_order": "none"}, "notes_on_the_results": {"notes": ["In 10²¹ V/m², Vzz comes out as +3.31 (asymmetry 0.18) at Pd1 and +2.84 (asymmetry 0.18) at Pd2. That isn't given as a value, since it's what is left of large parts that cancel, on which our codes have disagreed.", "By Löwdin's projections, Cu1's d orbitals hold 9.72 electrons, and dxy + dx²−y² − (dxz + dyz)/2 − dz² is −0.01, with z along the axis of Vzz; Cu2's d orbitals hold 9.71 electrons, and dxy + dx²−y² − (dxz + dyz)/2 − dz² is +0.01, with z along the axis of Vzz. These counts move charge from anions to cations, so they compare only between sites with like neighbours, and to about 0.03 electron. A positive imbalance makes Vzz more positive, but uneven p orbitals, which aren't counted, often outweigh it.", "At Hf1, Hf2, Zr, As1, As2, As3 and As4, a coarser mesh of k-points may change the gradient by up to a quarter, or by 0.04 × 10²¹ V/m² where it is small.", "Where the asymmetry is near 1, Vzz's sign and axis say little."]}, "run_times": {"this_property": ["r²SCAN single point with electric field gradients, 2 runs (11 atoms): 34 s (448 k-points) and 56 s (924 k-points) on 16 vCPUs (AMD EPYC).", "r²SCAN single point (11 atoms, 448 k-points): 44 s on 16 vCPUs (AMD EPYC).", "Together these used 36 vCPU-minutes."]}}